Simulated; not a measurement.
{"formula": "Na2ThPuN4", "space_group": "P2/m", "property": "band gap", "method": {"name": "HSE06, without phonons or spin–orbit coupling", "program": "dft", "known_error": "We have no test on such magnets, and in our tests on four magnetic dioxides of actinides HSE06 missed the measured gap by 0.3 eV on average."}, "notes": ["Whether the gap is direct is judged in the zone of the magnetic cell, which is twice as large as the crystal's primitive cell and folds its bands.", "Spin–orbit coupling, which is left out, splits a partly filled f shell, and may change this gap markedly.", "The remaining notes are on the crystal's structure and ground state.", "A partly filled 5f shell has several states in r²SCAN, and a calculation can end in one that is up to 0.1 eV per atom above the lowest, with another gap and another ranking of the magnetic orders.", "r²SCAN puts the filled 5f levels of plutonium too high and the empty ones too low, so the real gap may be much wider than r²SCAN's.", "r²SCAN can choose the wrong magnetic order, or give one to a crystal that really has none."], "caution": "The crystal's structure or ground state is in some doubt; see the notes after the results.", "values": {"band_gap_eV": 1.4, "gap_type": "indirect", "least_direct_gap_eV": 1.59, "band_gap_with_spin_orbit_eV": null}, "structure": {"cell": {"a": 5.959, "b": 3.604, "c": 6.134, "beta": 109.14}, "sites": [["Na", "1a", 0, 0, 0], ["Na", "1f", 0, 0.5, 0.5], ["Th", "1e", 0.5, 0.5, 0], ["Pu", "1g", 0.5, 0, 0.5], ["N", "2m", 0.3184, 0, 0.7289], ["N", "2n", 0.3066, 0.5, 0.2782]], "relaxed_in": "r²SCAN", "starting_structure": "a calculated one from the Alexandria database"}, "ground_state": {"method": "r²SCAN", "program": "dft", "energy_above_hull_meV_per_atom": 65, "band_gap_eV": 0.48, "band_gap_with_spin_orbit_eV": 0.46, "magnetic_order": "antiferromagnetic"}, "notes_on_the_results": {"notes": ["HSE06 with spin–orbit coupling isn't set up here for magnets. The change that the coupling makes in r²SCAN would leave a gap of 1.38 eV, but what it does to this partly filled shell there needn't hold in HSE06.", "The remaining notes are on the crystal's structure and ground state.", "The ground state's moments on plutonium are the spins alone, without the orbital moments that spin–orbit coupling brings. The real moments on plutonium, and their order, may be quite different, or they may vanish."]}, "run_times": {"this_property": ["HSE06 single point with band energies (16 atoms, 32 k-points, bands at 8 k-points, spin-polarised): 10 min on 16 vCPUs (Intel Xeon).", "PBEsol+U single point, 6 runs (16 atoms, 12 k-points, spin-polarised): 21 to 39 s each on 4 vCPUs (Intel Xeon), summing to 2.9 min.", "PBEsol+U search for the lowest filling of the orbitals (16 atoms, 12 k-points, spin-polarised, light settings): 65 s on 4 vCPUs (Intel Xeon).", "HSE06 single point (16 atoms, 32 k-points, spin-polarised): 4.7 min on 16 vCPUs (Intel Xeon).", "Together these used 4.3 vCPU-hours."]}}